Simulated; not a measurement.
{"film": "amorphous In–Ga–Zn oxide (In:Ga:Zn = 2:2:1)", "defect": "one added H", "method": "Plane-wave PAW DFT in VASP 6.6.1, with the potentials In_d, Ga_d_GW, Zn, O and H, at 450 eV, in a periodic amorphous cell of about 72 metal atoms, made self-consistent at the one k-point (¼, ¼, ¼). Each run begins with a rough one in PBEsol, which in a charged cell gives a BRMIX warning, as it starts from neutral atoms. Every run is a single point at a structure that r²SCAN relaxed in our DFT code, in a cell that a learned potential had quenched. A defect's structure is a minimum from a search about one site. It needn't be the lowest there, nor its charge the stable one. The cell has one defect for about 100 O, and a uniform background cancels any charge. Its O are matched to the perfect film's by the least movement, which also names any vacant site, and a distance from the defect is from the nearest of that site and its H. r²SCAN and LAK are meta-GGAs, and HSE06 is a screened hybrid. A quadrupole coupling, as NMR sees it, is C_Q = eQV_zz/h, where V_zz is the largest principal value in size of the electric field gradient at the nucleus, with the atoms at rest and no spin. η is that tensor's asymmetry, from 0 to 1, and near 1 the sign of C_Q means little. Q is 2.85783 for ²H, −25.58 for ¹⁷O, 772 for ¹¹⁵In, 107 for ⁷¹Ga and 122 for ⁶⁷Zn, in mb (Pyykkö, Mol. Phys. 116, 1328, 2018), the last good to 8%. The cores are frozen, so their polarisation is left out. The atoms described are any H, any hydroxyl's O, the nearest metal to any H on metal and, where electrons are trapped, the nearby metal or pair of metals whose spheres gain most s electrons in r²SCAN. Beside an H, those must also match the metals that hold the electrons in our DFT code. If that leaves no O or no metal, the most changed one is added, which is that within 4 Å whose 1s level the defect moves most, up or down. In, Ga and Zn count as bonded to O within 2.65, 2.35 and 2.5 Å, and to H within 2.45, 2.2 and 2.25, and H to O within 1.3.", "film's_making": "The film is modelled by 8 cubic, periodic and stoichiometric cells of 168 atoms, with no surface and no hydrogen of their own. A learned potential cooled each from a melt, at 10 K/ps from 1,900 to 700 K, at no pressure. r²SCAN relaxed the cells to zero pressure, though a cube keeps a shear stress of about 1 GPa, and aged them: it put a vacancy (neutral, and +2) or a proton at each O, or a hydride beside each metal atom, relaxed, undid that and relaxed again, and kept any form that was over 0.04 eV lower with no O–O or metal–metal bond. A wider search can still find lower ones. A sputtered or ALD film isn't made so, and its structure may differ.", "known_errors": "Against PySCF's r²SCAN with all electrons in 11 small molecules, the gradients at In, Ga and Zn were on average 10 to 12% too small with the usual potentials, and 2 to 4% with semicore ones, which free the next s and p shells. With either they were about 4% too small at O, and 3% too large at H. In four cells of amorphous InGaZnO₄, semicore potentials raised In's by 10%, Ga's by 9% and Zn's by 4%. No value here is corrected for that. In five defects' cells with the usual potentials, a cutoff of 600 eV or four k-points moved an element's in r²SCAN by under 1% on average. No larger cell was tried, and no second code has repeated a film.", "lab_check": "Against seven measured couplings of Zn, Ga and O in crystalline oxides and hydroxides, r²SCAN's median miss was 20%, which misses our bar of 15%, LAK's 20% and HSE06's 18%. r²SCAN's were 20 to 26% too small at three Ga, 43% at the one Zn, and up to 17% too large at three O. With semicore potentials, which we tried afterwards, its median miss was 18%. We found none at In or H, or in a film.", "series": "Quadrupole couplings: added H atoms in amorphous In–Ga–Zn oxide (In:Ga:Zn = 2:2:1)", "cell": {"name": "cell 8, site 118", "atoms_with_no_defect": "In28 Ga28 Zn14 O98", "side_Å": 12.98, "film's_density_g/cm³": 5.88}, "charge": "−1", "hydrogen_is": "H on metal", "atoms_within_4_Å_of_the_defect_or_described_below,_by_their_numbers_in_this_cell,_xyz_in_Å": "H 168: 0.00 0.00 0.00; Zn 59: 0.51 -0.38 -1.81; In 3: 0.62 1.54 0.99; In 25: 0.07 -1.82 1.00; O 118: 0.35 -0.07 2.42; O 91: 1.30 -1.96 -0.74; O 93: -1.13 0.59 -2.16; O 82: 1.15 2.10 -0.97; O 87: -1.86 -1.96 -0.24; O 111: -1.18 2.76 0.50; In 12: -0.80 2.63 -1.65; In 10: -2.73 -0.65 -1.73; O 94: 2.58 1.30 1.74; O 100: -2.54 0.27 2.21; O 90: -1.37 -2.10 2.62; O 70: 1.97 0.22 -3.06; O 149: 0.02 -2.02 -3.06; O 96: 3.72 0.00 -0.50; Ga 36: -1.18 -0.38 3.55; O 115: 1.81 -2.42 2.29; O 126: -3.68 0.86 -0.43; Zn 67: 3.24 -1.85 -0.84; In 2: -3.10 -1.83 1.42; In 8: -3.03 2.16 1.22; In 22: 2.34 -0.38 3.15; O 140: -0.15 -3.95 0.56", "about_this_form": ["This form came from a search for H on metal, which usually isn't the lowest at this charge: in r²SCAN a hydroxyl beside a metal–metal bond is often lower."], "nuclei": [{"nucleus": "²H of atom 168", "is": "an H on metal", "neighbours_(and_how_many_O_each_metal_has)": "Zn at 1.91 Å (4 O), In at 1.93 Å (5 O), In at 2.08 Å (6 O); nearest O at 2.45 and 2.46 Å", "C_Q_MHz": {"r²SCAN": -0.033, "LAK": -0.034, "HSE06": -0.034}, "η": {"r²SCAN": 0.84, "LAK": 0.83, "HSE06": 0.84}}, {"nucleus": "¹⁷O of atom 118", "is": "the most changed O within 4 Å", "neighbours_(and_how_many_O_each_metal_has)": "Ga at 1.93 Å (6 O), In at 2.14 Å (6 O), In at 2.17 Å (5 O), In at 2.27 Å (6 O)", "from_the_defect_Å": 2.45, "in_the_perfect_film": "Ga at 1.97 Å (6 O), In at 2.10 Å (6 O), In at 2.16 Å (6 O), In at 2.25 Å (6 O)", "moved_from_there_Å": 0.31, "in_the_perfect_film_in_r²SCAN": {"C_Q_MHz": 1.12, "η": 0.72}, "C_Q_MHz": {"r²SCAN": 1.39, "LAK": 1.32, "HSE06": 1.47}, "η": {"r²SCAN": 0.46, "LAK": 0.53, "HSE06": 0.45}}, {"nucleus": "⁶⁷Zn of atom 59", "is": "the nearest metal to an H on metal", "neighbours": "O at 1.94, 2.01, 2.06 and 2.13 Å; H at 1.91 Å; nearest metal Zn at 2.99 Å", "from_the_defect_Å": 1.91, "in_the_perfect_film": "O at 1.93, 1.97, 2.03, 2.24 and 2.30 Å; nearest metal Zn at 2.92 Å", "moved_from_there_Å": 0.23, "in_the_perfect_film_in_r²SCAN": {"C_Q_MHz": -26.8, "η": 0.61}, "C_Q_MHz": {"r²SCAN": -18.2, "LAK": -18.6, "HSE06": -18.9}, "η": {"r²SCAN": 0.95, "LAK": 0.96, "HSE06": 0.94}}], "other_atoms_within_4_Å": {"columns": "the atom (and its neighbours), its distance from the defect in Å, C_Q in MHz in the perfect film in r²SCAN, the same here in r²SCAN, LAK and HSE06, and η here in r²SCAN", "rows": ["In 3 (5 O and 1 H, was 6 O) 1.93 -204 -144 -142 -151 0.66", "In 25 (6 O and 1 H, was 6 O) 2.08 186 -126 -126 -133 0.91", "O 91 (In2Zn2) 2.46 2.81 1.15 1.04 1.29 0.25", "O 93 (In2Zn2, was In3Zn) 2.51 2.25 3.50 3.22 3.69 0.56", "O 82 (In3) 2.58 -3.21 2.76 2.54 2.94 0.80", "O 87 (In3Zn) 2.71 1.45 1.87 1.73 2.04 0.73", "O 111 (In4) 3.04 1.31 1.50 1.37 1.62 0.66", "In 12 (6 O) 3.20 160 -116 -114 -123 0.57", "In 10 (6 O, was 5 O) 3.30 -201 -159 -159 -170 0.36", "O 94 (In3Ga) 3.37 2.76 2.27 2.11 2.40 0.51", "O 100 (In3Ga) 3.38 -1.19 -1.30 -1.23 -1.42 0.39", "O 90 (In2GaZn) 3.63 1.29 -0.89 -0.86 -0.90 0.48", "O 70 (InGaZn2) 3.64 3.01 4.32 4.12 4.49 0.52", "O 149 (InGaZn2) 3.67 -3.41 -3.57 -3.40 -3.70 0.67", "O 96 (Ga2Zn) 3.75 6.19 6.08 5.69 6.26 0.61", "Ga 36 (6 O) 3.76 -15.4 9.0 9.2 9.3 0.60", "O 115 (In3Ga) 3.79 -2.65 -2.77 -2.63 -2.83 0.46", "O 126 (In3Zn) 3.80 -1.16 -1.13 -1.07 1.21 0.88", "Zn 67 (4 O) 3.82 -7.6 -6.1 -6.2 -6.4 0.53", "In 2 (5 O, was 6 O) 3.87 -283 -284 -280 -300 0.14", "In 8 (6 O) 3.92 -193 -219 -218 -229 0.31", "In 22 (6 O) 3.94 128 -103 -102 -108 0.58", "O 140 (In2GaZn) 3.99 2.50 -2.98 -2.85 -3.10 0.74"]}, "run_times": ["r²SCAN ground state, with core levels and field gradients, in VASP, 2 runs (168 to 169 atoms): 714 to 729 s each on 16 vCPUs (AMD EPYC).", "LAK ground state, with core levels and field gradients, in VASP (169 atoms): 1,181 s on 16 vCPUs (AMD EPYC).", "HSE06 ground state, with core levels and field gradients, in VASP (169 atoms): 3,157 s on 16 vCPUs (Intel Xeon)."]}